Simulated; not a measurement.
{"formula": "YAuGe", "space_group": "P6_3mc", "property": "relaxed structure and ground state", "method": {"name": "HSEsol", "program": "dft", "in_general": "The crystal is relaxed with density functional theory in a plane-wave PAW code, using HSEsol, a hybrid of PBEsol with a quarter of exact exchange at short range, with spin. DFT starts from a learned potential's guess (PET-MAD or PET-OMat) where that lies near the starting structure, and from the starting structure too where the guess goes far. A few collinear magnetic orders are tried wherever a moment survives, and the relaxation keeps the starting symmetry unless such an order lowers it. All this is at 0 K, for perfectly ordered crystals, without zero-point energy, spin–orbit coupling, a Hubbard U or long-range dispersion forces. Here r²SCAN relaxes each crystal first and searches its magnetic orders. HSEsol then relaxes it again on a coarser k-mesh, and its energy is corrected to the usual mesh by the change that r²SCAN shows between the two. In HSE06, where we tested it, that leaves an error of about 2 meV per atom in an insulator, and up to 20 in a metal. Where both functionals give a crystal no moments and a gap of over 0.15 eV, and r²SCAN shows that the coarser mesh displaces its structure, that is corrected in the same way.", "caveats": ["HSEsol keeps HSE06's screening length, which HSE06's authors chose partly by its agreement with 13 solids' measured band gaps."]}, "notes": ["HSEsol began from r²SCAN's result, and ran on a coarser k-mesh. Its energy is corrected to the usual mesh by the change that r²SCAN shows between the two, which in a metal leaves it uncertain by 5 to 20 meV per atom."], "values": {"volume_Å3_per_atom": 20.21, "density_g_per_cm3": 9.82, "formation_energy_eV_per_atom": -0.959, "band_gap_eV": 0.0, "magnetic_order": "none"}, "structure": {"cell": {"a": 4.404, "c": 7.221}, "sites": [["Y", "2a", 0, 0, 0], ["Au", "2b", "1/3", "2/3", 0.2138], ["Ge", "2b", "1/3", "2/3", 0.7947]], "relaxed_in": "HSEsol", "starting_structure": "a measured one from the Crystallography Open Database", "before_relaxation": {"space_group": "P6_3mc", "cell": {"a": 4.41, "c": 7.309}, "sites": [["Y", "2a", 0, 0, 0], ["Au", "2b", "1/3", "2/3", 0.2159], ["Ge", "2b", "1/3", "2/3", 0.7909]]}}, "measured": ["Measured at an unlisted temperature: a = 4.410 Å and c = 7.309 Å (Schnelle et al., Journal of Physics Condensed Matter, 1997; COD 1510171). The relaxed volume is 1.5% smaller. In the measured cell, the relaxed fractional coordinates put every atom within 0.03 Å of its measured place."], "notes_on_the_results": {"notes": ["Relaxed YAuGe: space group P6_3mc, 6 atoms in the primitive cell, 20.21 Å³ per atom, 9.82 g/cm³", "Neighbours: Y has 6 Ge (3 at 2.94 and 3 at 3.32 Å), 6 Au (3 at 2.97 and 3 at 3.28 Å) and 2 Y at 3.61 Å. Au has 4 Ge (3 at 2.61 and 1 at 3.03 Å) and 6 Y (3 at 2.97 and 3 at 3.28 Å). Ge has 4 Au (3 at 2.61 and 1 at 3.03 Å) and 6 Y (3 at 2.94 and 3 at 3.32 Å).", "Formation energy: −0.959 eV per atom, from hcp Y (space group P6_3/mmc, ferromagnetic in the lowest state that our search found in HSEsol, unlike the real metal), fcc Au (space group Fm-3m) and Ge (space group Fd-3m).", "Magnetism: no moments. No lower state with moments came from a search in r²SCAN.", "r²SCAN had relaxed the crystal to 20.93 Å³ per atom.", "Band gap (HSEsol): none, so it is a metal."]}, "run_times": {"this_calculation": ["r²SCAN single point, 7 runs (6 atoms): from 8 s (320 k-points, light settings) to 22 s (847 k-points) on 4 vCPUs, summing to 93 s.", "r²SCAN relaxation (6 atoms, 405 k-points, 6 steps): 20 s on 4 vCPUs (AMD EPYC).", "HSEsol relaxation (6 atoms, 144 k-points, 7 steps): 9.6 min on 16 vCPUs (Intel Xeon).", "Together these used 2.7 vCPU-hours."]}}